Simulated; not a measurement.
{"material": "amorphous C₇₀Si₂₃H₇ at 2.629 g/cm³", "nominal_atomic_percent": {"C": 70.0, "H": 7.0, "Si": 23.0}, "how_its_cells_were_made": "Learned potentials (NEPs) cooled 6 melts of about 105 atoms (starting temperature 3900 to 4000 K) at 35 to 140 K/ps, at the stated density. Of several coolings of each, the amorphous one of lowest energy was annealed by the learned potential PET-MAD. The amorphous ones were 4 from NEP89. VASP, in r²SCAN+rVV10 without spin, then relaxed each glass's atoms at 0 K. Springs hindered gas molecules from forming while it was hot. The density is an input. So fast a quench leaves far more dangling bonds than a real film has, and the composition may really crystallise or unmix.", "cell": "Number 2 of 4. One cell's values scatter about the glass's.", "atoms_in_the_cell": {"C": 73, "H": 8, "Si": 24}, "structure": {"method": "A learned potential's quench, last relaxed in r²SCAN+rVV10 by our DFT code.", "cubic_cell_side_angstrom": 9.949, "positions_angstrom": {"C": [[4.65, 7.15, 4.67], [1.74, 0.54, 5.21], [3.62, 6.92, 1.19], [8.0, 7.85, 7.01], [6.58, 5.38, 4.21], [5.02, 1.5, 5.17], [3.92, 3.72, 4.76], [8.85, 3.01, 8.2], [9.2, 1.89, 7.26], [2.39, 3.46, 2.21], [2.28, 0.1, 4.0], [3.77, 6.71, 3.59], [3.76, 3.3, 1.92], [0.07, 3.54, 5.7], [5.63, 8.95, 2.49], [8.71, 8.37, 3.39], [6.26, 4.57, 5.48], [1.41, 7.48, 0.34], [8.26, 8.02, 4.7], [7.11, 4.11, 6.47], [0.24, 0.91, 5.31], [5.62, 7.13, 7.24], [8.95, 8.39, 5.98], [6.04, 6.87, 4.11], [4.22, 2.35, 4.21], [2.6, 0.78, 6.41], [1.81, 3.58, 3.47], [5.8, 7.41, 2.66], [8.45, 5.9, 9.6], [8.96, 0.49, 7.34], [0.23, 0.66, 2.75], [4.17, 0.7, 6.25], [9.3, 9.83, 6.16], [5.13, 8.61, 7.37], [7.47, 5.04, 3.21], [4.26, 9.52, 2.66], [5.94, 2.44, 2.34], [6.18, 1.69, 9.09], [9.65, 1.32, 3.94], [9.92, 2.16, 6.14], [6.75, 1.35, 2.34], [7.14, 0.68, 9.63], [8.22, 5.21, 0.83], [8.14, 9.39, 2.58], [2.59, 3.98, 4.57], [4.39, 6.86, 2.36], [6.81, 9.88, 2.66], [9.69, 9.5, 0.44], [3.61, 9.42, 3.87], [1.58, 0.29, 2.72], [8.21, 7.99, 8.38], [1.63, 6.77, 2.71], [2.29, 0.32, 1.45], [8.37, 3.86, 3.18], [4.51, 0.28, 0.24], [4.05, 7.19, 9.73], [7.47, 5.75, 1.91], [4.65, 2.71, 2.83], [4.8, 4.42, 5.72], [6.89, 7.3, 6.43], [4.29, 8.62, 4.95], [7.75, 7.11, 9.4], [6.76, 6.9, 1.67], [9.16, 0.27, 1.72], [3.64, 0.12, 1.46], [6.83, 7.58, 0.44], [7.04, 7.48, 5.01], [4.53, 9.2, 6.14], [0.35, 8.21, 0.81], [5.46, 4.4, 8.98], [4.91, 1.63, 9.63], [2.41, 6.62, 3.84], [2.22, 6.91, 1.43]], "H": [[3.25, 1.89, 4.1], [6.33, 3.28, 1.75], [8.56, 1.25, 3.98], [7.8, 3.01, 3.56], [5.73, 2.12, 5.71], [4.55, 1.05, 7.21], [5.63, 0.77, 4.64], [6.03, 9.22, 7.58]], "Si": [[6.86, 3.28, 8.23], [4.02, 8.9, 8.91], [1.25, 0.54, 9.83], [1.68, 4.35, 6.13], [2.0, 9.46, 7.85], [8.86, 4.39, 6.83], [2.35, 7.02, 8.75], [2.12, 4.71, 8.93], [4.19, 3.36, 0.07], [4.13, 4.08, 7.54], [0.13, 7.72, 2.54], [0.03, 3.3, 3.91], [2.4, 2.52, 7.37], [8.03, 1.59, 1.07], [5.44, 6.27, 8.91], [6.15, 9.33, 0.66], [0.63, 2.68, 9.0], [2.05, 6.58, 5.69], [9.87, 5.83, 8.31], [4.28, 6.22, 6.21], [1.22, 3.96, 0.92], [8.95, 3.64, 1.39], [0.62, 7.73, 6.97], [8.51, 9.66, 8.91]]}}, "density": {"method": "It's an input.", "g_per_cm3": 2.63}, "pressure": {"method": "The static pressure at that density, in r²SCAN+rVV10 by our DFT code.", "known_error": "It was within 1.5 GPa of VASP's in 19 films. It depends on the quench, and isn't a prediction of a deposited film's stress.", "gpa": 5.7}, "thermal_conductivity": {"method": "Calculated by the harmonic theory of Allen and Feldman, in r²SCAN+rVV10 without spin, by our plane-wave PAW DFT code. That relaxed the cell's atoms again at its volume, to 0.003 eV/Å, and found its force constants by perturbation theory, at 500 eV and the k-point (¼, ¼, ¼). They were interpolated to 4×4×4 wavevectors. The long-ranged forces of the Born charges are left out in this cell, where the filled and empty levels at that k-point, which may be a defect's, lie within 0.5 eV, and the levels there are smeared by 0.05 eV. A mode's diffusivity sums its couplings to the others by the heat flux, and we gave that sum's delta function a Gaussian's standard deviation of 2.2 meV, which is four spacings of the lower half of the modes. The modes have Bose–Einstein statistics, and the structure is frozen at every temperature. Anharmonicity, the long free paths of sound waves, any electrons' heat and a film's interfaces are left out.", "known_error": "It failed its check, and can read far too low. For 17 films of silicon nitride, silicon and carbon at room temperature, it gave a median 0.7 of the measured value, and 0.4 to 1.0 for eight in ten. It told them apart no better than one constant does. Hydrogenated silicon came out at a third of the measured value, and a bulk diamond-like carbon at under a tenth. Three carbon films read 0.8 to 1.5 at room temperature, and 0.4 to 0.9 at 100 K.", "cautions": ["Some of these results are doubtful; see the notes after them."], "at_300_k_w_per_m_k": 1.11, "along_x_y_and_z_at_300_k_w_per_m_k": [1.22, 0.874, 1.23], "by_temperature_w_per_m_k": {"100 K": 0.408, "150 K": 0.657, "200 K": 0.852, "250 K": 0.999, "300 K": 1.11, "400 K": 1.26, "500 K": 1.35, "600 K": 1.41}, "notes_on_the_results": {"cautions": ["In this cell, halving or doubling the Gaussian changes the value at 100 K by 13%."]}}, "notes_on_the_results": {"remarks": ["2 of the 6 melts ended with crystallites or stacked layers, and are left out."]}, "run_times": ["r²SCAN+rVV10 relaxation, perturbation theory and Allen–Feldman sums in our DFT code (105 atoms): 394 s on 16 vCPUs (AMD EPYC)."]}